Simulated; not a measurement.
{"formula": "SrLuCuSeS2", "space_group": "Cmcm", "property": "band gap", "method": {"name": "HSE06, without phonons or spin–orbit coupling, but for the values that name the coupling", "program": "dft", "known_error": "In our tests on 80 compounds of Cu or Ag, HSE06 missed the measured gap by 0.35 eV on average, and was usually too narrow."}, "notes": ["Coordinates of k are in the reciprocal axes of the conventional cell."], "values": {"band_gap_eV": 2.13, "gap_type": "indirect", "valence_top_at": "Γ", "conduction_bottom_at": "zone-boundary point k = (0, 1, 0)", "least_direct_gap_eV": 2.28, "least_direct_gap_at": "zone-boundary point k = (0, 1, 0)", "band_gap_with_spin_orbit_eV": 2.11}, "structure": {"cell": {"a": 3.928, "b": 13.254, "c": 10.308}, "sites": [["Sr", "4c", 0, 0.238, 0.25], ["Lu", "4a", 0, 0, 0], ["Cu", "4c", 0, 0.5286, 0.25], ["Se", "4c", 0, 0.9164, 0.25], ["S", "8f", 0, 0.3702, 0.5683]], "relaxed_in": "r²SCAN", "starting_structure": "a calculated one from the Open Quantum Materials Database"}, "ground_state": {"method": "r²SCAN", "program": "dft", "energy_above_hull_meV_per_atom": 19, "band_gap_eV": 1.49, "magnetic_order": "none"}, "notes_on_the_results": {"notes": ["The gap with spin–orbit coupling is HSE06's, less the 0.02 eV that the coupling takes from the gap in r²SCAN on this structure."]}, "run_times": {"this_property": ["HSE06 single point with band energies (12 atoms, 81 k-points, bands at 3 k-points): 73 s on 16 vCPUs (Intel Xeon).", "r²SCAN+SOC single point with band energies (12 atoms, 48 k-points, with a search for the band edges over many further k-points): 30 s on 16 vCPUs (Intel Xeon).", "Together these used 27 vCPU-minutes.", "Of these, the runs added for a study of the band edges with spin–orbit coupling (methods run: r²SCAN+SOC) used 8.0 vCPU-minutes.", "A calculation may also rest on runs that weren't added for it."]}}